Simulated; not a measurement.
{"film": "organosilicate glass (SiCOH) with two methyl groups to three Si", "guest": "Ta", "charge": "0", "method": "Plane-wave PAW DFT in our DFT code, at Γ, in fixed periodic cells with one added atom of the guest. Many starts were proposed by a learned potential, and r²SCAN found every structure here, with a cutoff of 330 eV, coarse grids and a held total spin. Energies are single points at those structures, with a free spin and the program's search for lower electronic states, in r²SCAN, r²SCAN+rVV10 and PBEsol at 570 eV, and in HSE06 and DD-PBE0 at 510 eV. (The cutoffs are smooth, and the program's warnings quote their upper ends, 10% higher.) Another method may prefer another site, spin or path than r²SCAN's. DD-PBE0 is PBE0 with 1/ε∞ of exact exchange, here 0.48. A full shell with a wide gap was tested for a magnetic state only in r²SCAN. There is no spin–orbit coupling, and no thermal or zero-point term. A cell's highest filled and lowest empty Kohn–Sham levels are given where they lie at the guest, shifted for its images, which can put them outside the gap.", "cells": "The film is modelled by 5 periodic cells, with no surface, which were chosen from 12 for a low energy and a wide gap. Each was built from chosen groups, with no dangling bond, by Wooten, Winer and Weaire's bond switching on our own rough springs, at a chosen 1.45 g/cm³, so its chemistry is assumed, and a deposited film has more defects. The learned potential PET-MAD-S 1.6 then relaxed each, with or without a brief anneal, and kept whichever of 50 or more local disturbances lowered it, and r²SCAN+rVV10 relaxed it to zero stress. This record uses 4 of them.", "check_against_measurements": "This film and charge haven't been checked. In the method's main check, which it missed, singly charged ions' barriers in SiO₂ and As₂Se₃ were about a quarter too low. Six looser comparisons were from 56% too low to 31% too high, and four disputed or doubtful measurements were missed by factors of 2 to 9.", "known_errors": "Cells' barriers scatter by a median 21% of their mean. A missed chain leaves a barrier too high, and a missed site too low. Searched twice as hard from another seed, 11 barriers under 2.8 eV moved by a mean of 7% (37% at worst). Higher ones are usually too high: 11 moved by a mean of 12% (39% at worst), mostly downwards. The RPA, at r²SCAN's structures, differed from 113 full shells' barriers by a mean of 4%, and VASP's r²SCAN from 14 barriers by 1%. In cells four times as large, 9 barriers at charge +1 moved by a mean of 1.4%, and 3 other saddles weren't found again. Real films have rarer and deeper traps, and other defects, than a few small cells do.", "film_alone": {"atoms_in_a_cell": {"Si": 27, "C": 18, "O": 45, "H": 54}, "density_g_per_cm3": 1.6, "r²SCAN_permittivity_at_Γ_as_a_median_of_three_cells": {"static": 3.08, "optical": 2.09}, "gap_at_Γ_eV": {"r²SCAN": 6.3, "r²SCAN+rVV10": 6.16, "PBEsol": 5.66, "HSE06": 7.13, "DD-PBE0": 9.95}}, "definitions": "A cell's barrier is the highest top on the lowest chain of hops found that takes the guest from its lowest site to a site at least 10 Å away, and counts from the lowest site. The search, in r²SCAN, pulled the guest from the low sites in many directions, ran elastic bands between some of them, converged the saddles that mattered, and relaxed to both sides of each. The other methods were run only at the first site and r²SCAN's one or two highest tops, so they can miss their own highest. It's that atom's own barrier, with no field and no other defect. The charge is the whole cell's, and the barrier has no correction for its images. The film's strain energy is that of its atoms as they stand, with the guest taken away, over the untouched film. Its lasting change compares the last site with the first, each emptied and relaxed. Two of the film's atoms count as bonded up to 0.33 Å over their covalent radii's sum, unless both are Si, Ge, B or P and they share two or more N, O or C neighbours. A bond is listed as broken or made only if their distance also changes by over 0.5 Å, and a metal's contacts with metals, Si or Ge aren't listed.", "this_charge's_mean_energy_over_the_stablest_at_mid-gap_eV": {"HSE06": 0.42}, "mean_barrier_eV": {"r²SCAN": 3.16, "r²SCAN+rVV10": 3.19, "PBEsol": 3.16, "HSE06": 3.18, "DD-PBE0": 3.3}, "methods_spread_percent_of_r²SCAN's": 4, "methods_agree_on_the_cells'_order": true, "rates": {"about": "log₁₀ of the rate a second of such a move, from each method's mean barrier, with an assumed prefactor of 10¹³ a second, no field, and the film and the charge unchanged. An error of 0.2 eV is 1.5 powers of ten at 400 °C.", "100 °C": {"r²SCAN": -29.7, "r²SCAN+rVV10": -30.1, "PBEsol": -29.7, "HSE06": -29.9, "DD-PBE0": -31.6, "r²SCAN's_slowest_and_fastest_cells": [-39.8, -20.6]}, "400 °C": {"r²SCAN": -10.7, "r²SCAN+rVV10": -10.9, "PBEsol": -10.7, "HSE06": -10.8, "DD-PBE0": -11.7, "r²SCAN's_slowest_and_fastest_cells": [-16.2, -5.6]}}, "by_cell": {"cell 1": {"search": "1060 pulls (360 of them drawing together atoms of the film that had lost a bond) and 25 bands met 611 sites and 45 converged saddles, in 59,853 force calls, of which the last 15,983 gained little or nothing.", "barrier_eV": {"r²SCAN": 2.86, "r²SCAN+rVV10": 2.91, "PBEsol": 3.04, "HSE06": 2.87, "DD-PBE0": 2.94}, "r²SCAN": {"lowest_site": {"film's_bonds_changed": {"broken": {"Si–O": 2, "C–H": 3}, "made": {"Si–C": 1, "C–H": 2}}, "neighbours_Å": "H 1.75, O 1.88, O 1.88, Si 2.53", "guest's_Bader_charge_e": 1.89, "cell's_moment_μB": 1.0, "guest's_Hirshfeld_moment_μB": 0.81, "highest_filled_level": {"over_the_film's_valence_edge_eV": 3.2, "share_on_the_guest": 0.63}, "lowest_empty_level": {"over_the_film's_valence_edge_eV": 5.24, "share_on_the_guest": 0.56}, "film's_strain_energy_eV": 12.31, "atoms_within_3.6_Å_of_the_guest_xyz": "H -0.73 0.38 1.54; O 0.90 1.51 -0.65; O -0.22 -1.77 -0.58; Si -2.29 0.53 -0.94; H 1.13 1.08 2.70; Si 0.00 -2.81 -1.83; Si 0.96 3.14 -0.71; O 1.88 -2.31 1.63; H 3.41 -0.37 -0.16; O -2.32 0.27 -2.59; O -2.69 2.13 -0.82; H 2.67 1.46 1.91"}, "highest_top": {"distance_from_the_lowest_site_Å": 8.4, "film's_bonds_changed_since_then": {"broken": {"Si–C": 2, "C–H": 3}, "made": {"Si–O": 2, "C–H": 3}}, "neighbours_Å": "H 1.76, C 1.89, Si 2.60, O 2.71", "guest's_Bader_charge_e": 1.6, "cell's_moment_μB": 1.0, "guest's_Hirshfeld_moment_μB": 0.9, "highest_filled_level": {"over_the_film's_valence_edge_eV": 2.58, "share_on_the_guest": 0.67}, "lowest_empty_level": {"over_the_film's_valence_edge_eV": 4.11, "share_on_the_guest": 0.67}, "film's_strain_energy_eV": 9.24, "atoms_within_3.6_Å_of_the_guest_xyz": "H 0.81 1.19 1.02; C -1.77 0.53 -0.40; H -1.74 1.41 0.28; Si 1.52 -1.99 -0.68; H 0.22 1.20 -2.31; O 2.24 -1.35 0.70; H -0.44 -0.44 2.69; H -2.72 0.43 -0.92; H -0.64 3.15 -0.27; H -2.38 -1.35 1.78; H 0.89 3.11 -1.13; C -0.46 0.37 3.43; H 0.95 -0.05 -3.36; C 0.45 0.93 -3.35; H 0.48 0.91 3.37; H -1.26 1.06 3.16"}, "hops": [{"top_eV": 2.37, "neighbours_at_the_top_Å": "H 1.74, O 1.89, O 2.20, Si 2.42, O 2.50", "next_site_eV": 0.46, "neighbours_there_Å": "H 1.74, O 1.92, O 2.26, C 2.29, Si 2.60, O 2.69", "guest_moves_Å": 2.0, "film's_largest_move_Å": 3.9, "lesser_sites_passed": 1}, {"top_eV": 2.27, "neighbours_at_the_top_Å": "O 1.91, H 2.05, O 2.19, Si 2.48, O 2.60", "next_site_eV": 0.12, "neighbours_there_Å": "H 1.78, O 1.89, C 2.21, O 2.24, Si 2.51, O 2.76", "guest_moves_Å": 1.7, "film's_largest_move_Å": 3.6, "lesser_sites_passed": 5}, {"top_eV": 2.55, "top_is": "the highest point of a pull or a band, as no saddle converged", "neighbours_at_the_top_Å": "O 1.97, O 2.13, C 2.26, O 2.33, O 2.59, Si 2.59", "next_site_eV": 0.43, "neighbours_there_Å": "O 1.89, O 1.89, C 2.16, Si 2.57", "guest_moves_Å": 1.8, "film's_largest_move_Å": 1.7}, {"top_eV": 2.84, "neighbours_at_the_top_Å": "H 1.87, O 2.12, O 2.22, O 2.31", "next_site_eV": 0.24, "neighbours_there_Å": "H 1.74, O 1.89, C 2.17, C 2.18, O 2.43", "guest_moves_Å": 1.7, "film's_largest_move_Å": 3.2, "lesser_sites_passed": 6}, {"top_eV": 2.7, "neighbours_at_the_top_Å": "H 1.78, H 2.06, C 2.21, O 2.22, H 2.43, H 2.56", "next_site_eV": 0.75, "neighbours_there_Å": "H 1.77, H 1.78, O 2.17, C 2.21, C 2.25, O 2.34", "guest_moves_Å": 4.5, "film's_largest_move_Å": 6.5, "lesser_sites_passed": 7}, {"top_eV": 2.86, "neighbours_at_the_top_Å": "H 1.76, C 1.89, Si 2.60, O 2.71", "next_site_eV": 2.49, "neighbours_there_Å": "H 1.76, C 1.88, H 2.01, O 2.27, Si 2.56", "guest_moves_Å": 4.8, "film's_largest_move_Å": 3.3, "lesser_sites_passed": 15}], "film's_bonds_changed_at_the_end": {"broken": {"Si–C": 2, "C–H": 3}, "made": {"Si–O": 2, "C–H": 3}}, "lasting_change_in_the_film_eV": -1.76}}, "cell 2": {"search": "329 pulls (128 of them drawing together atoms of the film that had lost a bond) and 12 bands met 272 sites and 15 converged saddles, in 24,932 force calls, of which the last 8,698 gained little or nothing.", "barrier_eV": {"r²SCAN": 3.38, "r²SCAN+rVV10": 3.4, "PBEsol": 3.53, "HSE06": 3.5, "DD-PBE0": 3.66}, "r²SCAN": {"lowest_site": {"film's_bonds_changed": {"broken": {"Si–O": 2, "C–H": 5}, "made": {"Si–H": 1, "Si–C": 1, "C–H": 3}}, "neighbours_Å": "H 1.75, O 1.89, O 1.90, H 2.16, C 2.17", "guest's_Bader_charge_e": 2.23, "cell's_moment_μB": 1.0, "guest's_Hirshfeld_moment_μB": 0.79, "highest_filled_level": {"over_the_film's_valence_edge_eV": 3.85, "share_on_the_guest": 0.6}, "lowest_empty_level": {"over_the_film's_valence_edge_eV": 5.84, "share_on_the_guest": 0.54}, "film's_strain_energy_eV": 14.04, "atoms_within_3.6_Å_of_the_guest_xyz": "H 0.92 -1.42 -0.45; O 1.44 1.23 0.03; O -1.29 -0.97 1.01; H -1.18 1.58 0.90; C -0.96 0.36 -1.91; H -0.24 0.92 -2.51; H -1.89 0.95 -1.86; H 2.61 -0.53 1.34; O 0.25 0.96 2.93; Si -1.05 1.77 2.39; Si -1.19 -1.28 -2.67; H 1.67 -1.77 2.18; Si -1.83 -2.28 1.77; C 2.35 -0.93 2.32; O -1.99 -2.27 -1.66; Si 2.27 2.57 -0.35; O 0.27 -1.92 -2.98"}, "highest_top": {"distance_from_the_lowest_site_Å": 6.6, "film's_bonds_changed_since_then": {"broken": {"Si–H": 1, "Si–C": 1, "C–H": 1}, "made": {"Si–O": 2, "C–H": 2}}, "neighbours_Å": "H 1.81, C 2.21, O 2.22", "guest's_Bader_charge_e": 1.21, "cell's_moment_μB": 3.0, "guest's_Hirshfeld_moment_μB": 2.45, "highest_filled_level": {"over_the_film's_valence_edge_eV": 3.9, "share_on_the_guest": 0.69}, "lowest_empty_level": {"over_the_film's_valence_edge_eV": 5.05, "share_on_the_guest": 0.67}, "film's_strain_energy_eV": 6.05, "atoms_within_3.6_Å_of_the_guest_xyz": "H 1.58 0.85 0.29; C -2.08 0.15 0.75; O -1.00 -1.94 -0.40; H 1.77 0.02 2.08; H -2.64 0.72 -0.01; H -2.22 0.59 1.73; Si -2.35 -1.63 0.60; H 0.34 -0.70 2.86; H 1.11 2.79 -0.29; C 1.40 -0.83 2.65; H 1.67 -1.84 -1.96; Si 0.13 -3.17 -0.58; H -1.74 -0.44 -2.84; O 0.93 -3.22 0.81; H -0.14 -0.08 -3.46"}, "hops": [{"top_eV": 2.87, "top_is": "the highest point of a pull or a band, as no saddle converged", "neighbours_at_the_top_Å": "H 1.76, H 1.77, O 1.90, O 1.90", "next_site_eV": 0.68, "neighbours_there_Å": "H 1.75, O 1.88, O 1.91, Si 2.54", "guest_moves_Å": 1.0, "film's_largest_move_Å": 4.0, "lesser_sites_passed": 4}, {"top_eV": 2.91, "top_is": "the highest point of a pull or a band, as no saddle converged", "neighbours_at_the_top_Å": "H 1.83, O 1.89, O 2.28", "next_site_eV": 0.49, "neighbours_there_Å": "H 1.77, O 1.88, C 2.12, O 2.53, Si 2.61, O 2.67", "guest_moves_Å": 2.2, "film's_largest_move_Å": 3.6, "lesser_sites_passed": 1}, {"top_eV": 2.37, "top_is": "the highest point of a pull or a band, as no saddle converged", "neighbours_at_the_top_Å": "H 1.82, O 1.90, O 2.39, Si 2.63, O 2.69", "next_site_eV": 0.39, "neighbours_there_Å": "H 1.76, O 1.86, C 2.12, Si 2.58", "guest_moves_Å": 1.2, "film's_largest_move_Å": 1.6, "lesser_sites_passed": 1}, {"top_eV": 2.91, "top_is": "the highest point of a pull or a band, as no saddle converged", "neighbours_at_the_top_Å": "H 1.84, O 1.96, O 2.25, C 2.25, Si 2.28, O 2.65", "next_site_eV": 0.29, "neighbours_there_Å": "H 1.77, O 1.87, C 2.23, O 2.38, Si 2.60", "guest_moves_Å": 3.1, "film's_largest_move_Å": 2.5, "lesser_sites_passed": 3}, {"top_eV": 3.38, "top_is": "the highest point of a pull or a band, as no saddle converged", "neighbours_at_the_top_Å": "H 1.81, C 2.21, O 2.22", "next_site_eV": 0.53, "neighbours_there_Å": "H 1.76, H 1.78, C 2.10, C 2.20, O 2.30", "guest_moves_Å": 3.2, "film's_largest_move_Å": 4.2, "lesser_sites_passed": 1}, {"top_eV": 3.36, "neighbours_at_the_top_Å": "H 1.74, H 1.74, H 1.92, C 2.16, H 2.43", "next_site_eV": 2.06, "neighbours_there_Å": "H 1.74, H 1.75, C 2.24, C 2.29, O 2.47, O 2.57", "guest_moves_Å": 2.5, "film's_largest_move_Å": 4.3, "lesser_sites_passed": 3}], "film's_bonds_changed_at_the_end": {"broken": {"Si–H": 1, "Si–C": 1, "C–H": 3}, "made": {"Si–O": 2, "C–H": 3}}, "lasting_change_in_the_film_eV": -0.96}}, "cell 3": {"search": "977 pulls (427 of them drawing together atoms of the film that had lost a bond) and 24 bands met 671 sites and 34 converged saddles, in 64,217 force calls, of which the last 4,186 gained little or nothing.", "barrier_eV": {"r²SCAN": 3.91, "r²SCAN+rVV10": 3.93, "PBEsol": 3.72, "HSE06": 3.89, "DD-PBE0": 4.08}, "r²SCAN": {"lowest_site": {"film's_bonds_changed": {"broken": {"Si–O": 3, "C–H": 3}, "made": {"Si–O": 1, "Si–C": 1, "C–H": 2}}, "neighbours_Å": "H 1.75, O 1.91, O 1.93, O 2.53, Si 2.56, O 2.65", "guest's_Bader_charge_e": 2.07, "cell's_moment_μB": 1.0, "guest's_Hirshfeld_moment_μB": 0.82, "highest_filled_level": {"over_the_film's_valence_edge_eV": 3.05, "share_on_the_guest": 0.65}, "lowest_empty_level": {"over_the_film's_valence_edge_eV": 5.1, "share_on_the_guest": 0.57}, "film's_strain_energy_eV": 13.3, "atoms_within_3.6_Å_of_the_guest_xyz": "H -1.35 0.67 -0.88; O 0.98 1.56 0.50; O -0.42 -1.88 -0.04; O -1.51 -0.16 2.03; Si 1.43 -0.28 -2.10; O 2.19 -0.94 1.14; O 2.89 -0.84 -1.48; Si -0.64 -3.24 0.81; H -2.16 2.63 0.49; H -2.88 -0.58 -1.81; Si 2.18 2.66 0.33; O 0.51 -1.37 3.14; Si -1.10 -1.47 2.99; Si 3.16 -1.56 -0.07; O 0.90 -1.41 -3.17"}, "highest_top": {"distance_from_the_lowest_site_Å": 1.9, "film's_bonds_changed_since_then": {"broken": {"Si–O": 1}, "made": {"Si–O": 1}}, "neighbours_Å": "H 1.75, O 1.92, O 2.19, O 2.25", "guest's_Bader_charge_e": 1.88, "cell's_moment_μB": 1.0, "guest's_Hirshfeld_moment_μB": 1.09, "highest_filled_level": {"over_the_film's_valence_edge_eV": 3.65, "share_on_the_guest": 0.61}, "lowest_empty_level": {"over_the_film's_valence_edge_eV": 4.59, "share_on_the_guest": 0.48}, "film's_strain_energy_eV": 13.13, "atoms_within_3.6_Å_of_the_guest_xyz": "H -1.29 0.93 0.72; O 1.29 -1.12 0.88; O 1.24 0.45 -1.75; O -0.23 -1.46 -1.69; H -2.23 0.68 -1.07; Si 0.71 -0.58 -2.86; Si 2.69 1.48 -0.23; Si -1.87 -1.65 -1.92; Si 0.94 -2.44 1.78; C -2.52 0.09 -1.96; H -2.99 -0.15 1.17; O -0.43 0.55 3.22; O -0.03 -1.99 2.98"}, "hops": [{"top_eV": 3.27, "top_is": "the highest point of a pull or a band, as no saddle converged", "neighbours_at_the_top_Å": "H 1.80, O 1.84, O 2.22, Si 2.63, O 2.69", "next_site_eV": 0.58, "neighbours_there_Å": "H 1.76, O 1.88, O 1.89, Si 2.57, O 2.61", "guest_moves_Å": 1.9, "film's_largest_move_Å": 1.3}, {"top_eV": 3.91, "top_is": "the highest point of a pull or a band, as no saddle converged", "neighbours_at_the_top_Å": "H 1.75, O 1.92, O 2.19, O 2.25", "next_site_eV": 1.1, "neighbours_there_Å": "H 1.72, O 1.86, O 1.99, O 2.28, Si 2.62", "guest_moves_Å": 2.3, "film's_largest_move_Å": 3.8, "lesser_sites_passed": 2}, {"top_eV": 3.86, "top_is": "the highest point of a pull or a band, as no saddle converged", "neighbours_at_the_top_Å": "H 1.74, O 1.86, O 2.21, O 2.85, Si 3.13", "next_site_eV": 0.6, "neighbours_there_Å": "H 1.74, O 1.92, O 1.92, Si 2.55, O 2.72", "guest_moves_Å": 3.7, "film's_largest_move_Å": 6.3, "lesser_sites_passed": 2}, {"top_eV": 3.12, "top_is": "the highest point of a pull or a band, as no saddle converged", "neighbours_at_the_top_Å": "H 1.80, O 1.88, O 2.28, Si 2.60, O 2.64", "next_site_eV": 0.96, "neighbours_there_Å": "H 1.78, O 1.90, O 1.91, C 2.12, H 2.43", "guest_moves_Å": 2.5, "film's_largest_move_Å": 2.5, "lesser_sites_passed": 2}, {"top_eV": 3.72, "top_is": "the highest point of a pull or a band, as no saddle converged", "neighbours_at_the_top_Å": "H 1.84, O 1.90, O 2.20, O 2.32", "next_site_eV": 1.43, "neighbours_there_Å": "H 1.75, H 1.76, O 1.91, C 2.21, O 2.38, O 2.69", "guest_moves_Å": 2.1, "film's_largest_move_Å": 4.8, "lesser_sites_passed": 3}, {"top_eV": 3.75, "top_is": "the highest point of a pull or a band, as no saddle converged", "neighbours_at_the_top_Å": "H 1.78, H 1.95, O 2.02, O 2.31, O 2.47", "next_site_eV": 2.42, "neighbours_there_Å": "H 1.79, O 1.93, O 1.94, O 2.31, Si 2.59", "guest_moves_Å": 1.2, "film's_largest_move_Å": 2.7}], "film's_bonds_changed_at_the_end": {"broken": {"Si–O": 3, "C–H": 1}, "made": {"Si–O": 3, "C–H": 1}}, "lasting_change_in_the_film_eV": 0.32}}, "cell 4": {"search": "906 pulls (282 of them drawing together atoms of the film that had lost a bond) and 42 bands met 605 sites and 61 converged saddles, in 61,049 force calls, of which the last 8,669 gained little or nothing.", "barrier_eV": {"r²SCAN": 2.49, "r²SCAN+rVV10": 2.54, "PBEsol": 2.36, "HSE06": 2.46, "DD-PBE0": 2.52}, "r²SCAN": {"lowest_site": {"film's_bonds_changed": {"broken": {"Si–O": 2, "C–H": 1}, "made": {"Si–C": 1}}, "neighbours_Å": "H 1.76, O 1.89, O 1.90, Si 2.57", "guest's_Bader_charge_e": 1.85, "cell's_moment_μB": 1.0, "guest's_Hirshfeld_moment_μB": 0.81, "highest_filled_level": {"over_the_film's_valence_edge_eV": 3.3, "share_on_the_guest": 0.62}, "lowest_empty_level": {"over_the_film's_valence_edge_eV": 5.26, "share_on_the_guest": 0.54}, "film's_strain_energy_eV": 11.92, "atoms_within_3.6_Å_of_the_guest_xyz": "H 0.98 -1.46 0.12; O 0.27 1.26 1.38; O -0.64 0.27 -1.77; Si -2.15 -0.96 1.02; Si -0.65 1.68 -2.61; O -0.36 2.81 -1.47; Si -0.52 2.62 1.84; O -3.28 0.22 0.67; H 1.92 0.29 2.81; O -2.09 2.42 1.51; H -2.49 -2.35 -0.99; H 2.72 -1.10 2.08"}, "highest_top": {"distance_from_the_lowest_site_Å": 6.4, "film's_bonds_changed_since_then": {"broken": {"Si–C": 1, "C–H": 2}, "made": {"Si–O": 2}}, "neighbours_Å": "H 1.78, H 1.79, H 1.85, C 1.97", "guest's_Bader_charge_e": 1.85, "cell's_moment_μB": 1.0, "guest's_Hirshfeld_moment_μB": 0.88, "highest_filled_level": {"over_the_film's_valence_edge_eV": 3.09, "share_on_the_guest": 0.62}, "lowest_empty_level": {"over_the_film's_valence_edge_eV": 4.88, "share_on_the_guest": 0.44}, "film's_strain_energy_eV": 11.13, "atoms_within_3.6_Å_of_the_guest_xyz": "H 1.66 -0.64 0.11; H -0.67 0.04 -1.66; H -0.63 1.27 1.18; C -0.82 -0.20 1.78; H 0.21 -0.32 2.21; C -0.43 2.23 0.03; H 0.09 2.27 -0.95; H -1.41 -1.90 -1.82; H 0.08 2.95 0.66; O -2.90 1.09 -0.38; H 1.47 0.10 -2.91; Si -2.24 2.55 -0.12"}, "hops": [{"top_eV": 2.22, "neighbours_at_the_top_Å": "H 1.76, O 1.90, O 1.93, Si 2.43, C 2.51", "next_site_eV": 0.16, "neighbours_there_Å": "H 1.76, O 1.86, C 2.14, Si 2.60", "guest_moves_Å": 2.3, "film's_largest_move_Å": 2.2, "lesser_sites_passed": 1}, {"top_eV": 2.35, "neighbours_at_the_top_Å": "H 1.77, C 2.08", "next_site_eV": 0.35, "neighbours_there_Å": "H 1.75, H 1.77, C 2.09, C 2.15, O 2.59", "guest_moves_Å": 4.2, "film's_largest_move_Å": 7.2, "lesser_sites_passed": 11}, {"top_eV": 2.49, "top_is": "the highest point of a pull or a band, as no saddle converged", "neighbours_at_the_top_Å": "H 1.78, H 1.79, H 1.85, C 1.97", "next_site_eV": 0.23, "neighbours_there_Å": "H 1.76, H 1.78, C 2.13, C 2.14, O 2.44", "guest_moves_Å": 3.0, "film's_largest_move_Å": 5.0, "lesser_sites_passed": 10}, {"top_eV": 2.29, "top_is": "the highest point of a pull or a band, as no saddle converged", "neighbours_at_the_top_Å": "H 1.78, H 1.92, H 1.92, C 2.01, C 2.13", "next_site_eV": 0.23, "neighbours_there_Å": "H 1.76, H 1.78, C 2.13, C 2.14, O 2.45", "guest_moves_Å": 0.0, "film's_largest_move_Å": 3.1}, {"top_eV": 2.27, "top_is": "the highest point of a pull or a band, as no saddle converged", "neighbours_at_the_top_Å": "H 1.77, H 1.92, H 1.92, C 2.01, C 2.13", "next_site_eV": 0.23, "neighbours_there_Å": "H 1.76, H 1.78, C 2.13, C 2.14, O 2.44", "guest_moves_Å": 0.0, "film's_largest_move_Å": 3.1}, {"top_eV": 2.44, "neighbours_at_the_top_Å": "H 1.78, H 1.78, H 1.85, C 1.97, H 2.39", "next_site_eV": 1.35, "neighbours_there_Å": "H 1.75, H 1.81, C 1.97, H 2.28, O 2.30, O 2.42", "guest_moves_Å": 2.0, "film's_largest_move_Å": 3.3, "lesser_sites_passed": 1}], "film's_bonds_changed_at_the_end": {"broken": {"Si–C": 1, "C–H": 2}, "made": {"Si–O": 2, "C–H": 1}}, "lasting_change_in_the_film_eV": -1.69}}}, "doubts": ["Some of these results are doubtful; see the notes after them."], "notes_on_the_results": {"doubts": ["At the highest top in cell 2, the state in r²SCAN, r²SCAN+rVV10, PBEsol, HSE06 and DD-PBE0 has a moment of about 3 μB, but the structure was found with 1.", "The highest top in cell 2 is the highest point of a pull or a band, as no saddle converged, so it's rough.", "The highest top in cell 3 is the highest point of a pull or a band, as no saddle converged, so it's rough.", "The highest top in cell 4 is the highest point of a pull or a band, as no saddle converged, so it's rough."]}, "run_times": ["further relaxations at one charge, in r²SCAN at the searches' cutoff, in our DFT code, 4 runs (145 atoms): 226 to 252 s each on one H100.", "a stretch of the search for hops, in r²SCAN at the searches' cutoff, in our DFT code, 20 runs (145 atoms): 140 to 4,275 s each on one H100.", "searches for saddles and their ends with a learned potential, and not DFT, 8 runs (145 atoms): 1,005 to 1,319 s each on one shared H100.", "single points in r²SCAN, with the search for lower states, in our DFT code, 16 runs (144 to 145 atoms): 50 to 1,511 s each on 8 vCPUs (AMD EPYC 9755).", "single points in r²SCAN, then r²SCAN+rVV10, then PBEsol, with the search for lower states, in our DFT code, 12 runs (145 atoms): 229 to 628 s each on 8 vCPUs (AMD EPYC 9755).", "single points in HSE06, then DD-PBE0, with the search for lower states, in our DFT code, 12 runs (145 atoms): 33 to 59 s each on one H100.", "relaxations of the film with the guest taken out, in r²SCAN at the searches' cutoff, in our DFT code, 4 runs (144 atoms): 696 to 1,636 s each on 4 vCPUs (AMD EPYC 9755)."]}